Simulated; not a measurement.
{"formula": "MgZnSe2", "space_group": "Pna2_1", "property": "point defect", "of": {"defect": "Zn on Se's site", "site": ["Se", "4a", 0.0743, 0.6182, 0.3691]}, "method": {"name": "HSE06 supercell at one k-point, with the atoms held where r²SCAN+rVV10 left them after a search in PBEsol, and corrected for its size", "program": "VASP 6.6.1, with our DFT code for the band gap and the permittivities, and pydefect 0.10.1 for the correction"}, "notes": ["Charges from +2 to −4 were calculated, in a supercell of 48 atoms whose images lie 9.7 Å apart. There, at one mean-value k-point, away from Γ, VASP relaxed 22 defect structures with PBEsol, and then, with r²SCAN+rVV10, the best at each charge that the defect held. A relaxation stops, often at its first step in the second functional, once it is predicted to gain under 4 meV more in the first or 8 meV in the second, and that gain is counted. One that runs out of steps may have up to 50 meV left. The size correction (after Kumagai and Oba) uses a static permittivity of 7.7 to 8.1 by axis. Of two sites it is on the one that is lowest at a charge of −4, by 0.19 eV in PBEsol. Its other charges were started only there, and on another site its levels may differ.", "Only the nearest neighbours are listed, so longer bonds may be left out.", "The remaining notes are on the crystal's structure and ground state.", "The gap in r²SCAN+rVV10 is typically 20 to 30% too narrow, by our tests."], "caution": "Some of these results are doubtful; see the notes after them.", "values": {"host_band_gap_eV": 3.12, "stable_charges": [2, 1, 0, -1], "further_charges_may_be_stable": true, "transition_levels": [{"charges": "+2/+1", "above_valence_band_eV": 1.64, "below_conduction_band_eV": 1.48}, {"charges": "+1/0", "above_valence_band_eV": 1.99, "below_conduction_band_eV": 1.13}, {"charges": "0/-1", "above_valence_band_eV": 2.76, "below_conduction_band_eV": 0.37}]}, "structure": {"cell": {"a": 7.081, "b": 8.201, "c": 6.677}, "sites": [["Mg", "4a", 0.0867, 0.1235, 0], ["Zn", "4a", 0.0802, 0.6258, 0.0021], ["Se", "4a", 0.0743, 0.6182, 0.3691], ["Se", "4a", 0.0912, 0.1324, 0.3847]], "relaxed_in": "r²SCAN+rVV10", "starting_structure": "a calculated one from the Alexandria database"}, "ground_state": {"method": "r²SCAN+rVV10", "program": "our DFT code", "energy_above_hull_meV_per_atom": 24, "magnetic_order": "none"}, "notes_on_the_results": {"notes": ["VASP then ran HSE06 on five of the defect's structures and on the perfect cell, with the atoms held. Those are the states that were stable in r²SCAN or might become so, and the hybrid hasn't tested any other charge. The valence-band top is the perfect cell's highest level, moved by r²SCAN's step from its k-point to the true top, and the gap of 3.1 eV is HSE06's by our DFT code.", "As the Fermi level rises through the gap, the defect's charge seems to go from +2 to +1, then 0, then −1. (+2/+1) lies 1.64 eV above the valence-band top and 1.48 eV below the conduction-band bottom. (+1/0) lies 1.99 eV above the valence-band top and 1.13 eV below the conduction-band bottom. (0/−1) lies 2.76 eV above the valence-band top and 0.37 eV below the conduction-band bottom.", "Counting from the valence-band top, the study from r²SCAN+rVV10's energies, in the same gap, has (+2/+1) at 1.44 eV; (+1/0) at 1.89 eV; (0/−1) at 2.65 eV.", "At a charge of −1, with one unpaired electron and 61% of the atoms' spin on two Zn and one Mg, it has 2 Zn at 2.37 Å and 2 Mg at 2.64 to 2.74 Å, where Se had 2 Zn at 2.45 Å and 2 Mg at 2.56 Å, and lies 0.6 Å off the site, and one Zn atom has moved 1.0 Å off its site. At a charge of 0, it has 2 Zn at 2.35 Å and 2 Mg at 2.81 to 2.84 Å, where Se had 2 Zn at 2.45 Å and 2 Mg at 2.56 Å, and lies 0.6 Å off the site, and one Zn atom has moved 0.7 Å off its site. At a charge of +1, with one unpaired electron and 66% of the atoms' spin on three Zn, it has 2 Zn at 2.44 to 2.48 Å and 2 Mg at 3.06 Å, where Se had 2 Zn at 2.45 Å and 2 Mg at 2.56 Å, and lies 0.5 Å off the site. At a charge of +2, it has 2 Zn at 2.69 to 2.73 Å, 1 Mg at 2.95 Å and 1 Se at 3.12 Å, where Se had 2 Zn at 2.45 Å and 2 Mg at 2.56 Å (of which 1 Mg is now 3.98 Å away), and lies 1.1 Å off the site.", "The study in r²SCAN has these doubts, which the hybrid hasn't tested. A separate search, for the crystal's doping limits, found this defect lower, with a formation energy at the valence-band top of −1.27 eV at a charge of +4 and −0.17 eV at +2, though perhaps on another site. So a stable charge or a level may be missing or wrong here.", "HSE06 often makes so wide a gap too narrow, by a few tenths of an eV or, in the widest, by over 2 eV, so levels may lie further from one edge or both than is given, and one just inside the true gap may be missed."], "on_the_method": {"known_error": "This sort of defect wasn't checked systematically, but donors' levels deeper than 0.1 eV were 0.3 eV from measured ones on average, and anion vacancies' 0.5 eV."}}, "run_times": {"this_property": ["Our DFT code, r²SCAN single point, 2 runs (16 atoms): 19 s (36 k-points) and 34 s (96 k-points) on 4 vCPUs (AMD EPYC).", "Our DFT code, r²SCAN single point with band energies (16 atoms, 36 k-points, bands at 72 k-points): 19 s on 16 vCPUs (AMD EPYC).", "Our DFT code, r²SCAN single point with band energies (16 atoms, 36 k-points, bands at 5 k-points): 22 s on 4 vCPUs (AMD EPYC).", "Our DFT code, HSE06 single point (16 atoms, 36 k-points): 2.2 min on 16 vCPUs (AMD EPYC).", "Our DFT code, r²SCAN single point with band energies (16 atoms, 54 k-points, bands at 4 k-points): 27 s on 4 vCPUs (AMD EPYC).", "Our DFT code, r²SCAN DFPT Γ-point phonons, permittivity and Born charges with their ground state (16 atoms, 48 k-points, further k-points of its own for the field's response): 2.1 min on 16 vCPUs (AMD EPYC).", "pydefect, finite-size charge corrections, 29 runs: 2 to 5 s each on 4 vCPUs, summing to 93 s.", "Its runs, timed or not, include those on the perfect crystal, and the semilocal search for the defect's structures."]}}